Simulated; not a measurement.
{"formula": "Ti4Co7Ge6", "space_group": "Im-3m", "property": "magnetocrystalline anisotropy and orbital moments", "method": {"name": "r²SCAN with spin–orbit coupling, in the projected form, by second variation, summed by tetrahedra, without the spins' canting", "program": "dft", "known_error": "On 20 ferromagnetic metals in our tests, given their measured structures and orders, it had the measured easy direction for 16 and the anisotropy constant within a factor of two for 10, but another order can reverse its sign. r²SCAN has no unique form for spins that can tilt. On 60 random magnets with small cells, in the DFT code but with smearing, older PAW data and coarser k-meshes, the spin–orbit part in its multicollinear form, which we trust less, differed from the projected form's by a median of 21%, and had the other sign for 6."}, "notes": ["The anisotropy is for 0 K, and includes the dipolar energy. We haven't tested the orbital moments against measurements.", "The remaining notes are on the crystal's structure and ground state.", "r²SCAN puts the magnetic metals Cr, Fe and Co too low in energy beside many of their compounds, so one that has been made can seem unstable, most of all where that element is among its competing phases.", "r²SCAN can give a metal moments that are too large, or that the real one lacks, and can choose the wrong order."], "caution": "Some of these results are doubtful; see the notes after them.", "structure": {"cell": {"a": 7.613}, "sites": [["Ti", "8c", 0.25, 0.25, 0.25], ["Co", "2a", 0, 0, 0], ["Co", "12d", 0.25, 0, 0.5], ["Ge", "12e", 0.3117, 0, 0]], "relaxed_in": "r²SCAN", "starting_structure": "a calculated one from the Materials Project"}, "values": {"anisotropy_constant_MJ_per_m3": 0.0, "anisotropy_energy_meV_per_magnetic_atom": 0.0, "hard_axis": "a", "direction_is_clear_of_the_k_point_error": false, "spin_magnetisation_T": 0.05, "orbital_moments_μB": {"spins along c": {"Co2": 0.036}, "spins along b": {"Co2": 0.036}}}, "ground_state": {"method": "r²SCAN", "program": "dft", "energy_above_hull_meV_per_atom": 30, "magnetic_order": "ferrimagnetic"}, "notes_on_the_results": {"notes": ["In the calculated order, spins are opposed in 2/3 of the Co2–Co2 pairs at 2.69 Å and in none at 3.81 Å. An element's sites are numbered as they come in the structure. The real crystal's pattern can be another.", "Spin–orbit coupling is added to the collinear state by second variation. In r²SCAN the spin moments within atomic spheres are Ti 0.04; Co1 −0.04; Co2 0.79 and −1.10 μB.", "The easiest direction comes out as c. Spins along b cost 0.0000 meV per magnetic atom more, and along a, the hardest, 0.0249. The barrier between the first two is K = 0.0000 MJ/m³, to within about 0.0011 from the k-points and how they are summed. K is too near its error, so which direction is easier isn't settled. The order has less symmetry than the crystal, and these directions are for one of its domains.", "In meV per magnetic atom, the energy along b less that along c is made of +0.0000 from spin–orbit coupling in second variation with smearing, +0.0000 from removing the smearing and +0.0000 from the dipolar fields between the atoms (without a sample's shape). Half the change in each element's spin–orbit energy is Ti +0.0000, Co +0.0000, Ge +0.0000. That splits what two elements cause together equally between them, and would add up to the first part if second order were exact. The shares leave out what removing the smearing adds, so they are at best a rough guide to which element causes the anisotropy.", "Orbital moments are means over a site's atoms, projected on orthogonalised (Löwdin) atomic orbitals, in second variation, and positive where parallel to the atom's spin.", "The anisotropy field 2|K|/M would be 0.0013 T and the hardness 0.11, but no field, magnetic hardness or energy product is given as a value, since K's sign isn't settled.", "The dipolar part is summed over the spin density of the run without spin–orbit coupling. It leaves out each atom's field on itself, taking an atom to be all the points that lie nearest to it.", "In its projected form, r²SCAN sees the spin density only along the direction that is being tested, so a tilt of the spins away from that direction has no exchange field. Symmetry lets the spins cant when they lie along some of these directions. The projected form leaves out the energy of that canting, which can exceed the whole anisotropy, and reverse its sign.", "The finest k-mesh has 1,536 points. The directions' energies are summed on it by tetrahedra, which have no smearing but converge more slowly with the k-mesh. The density, the spin and orbital moments and the elements' shares have a Gaussian smearing of 0.1 eV. The PAW data and the cutoff, of 561 eV, are the defaults of the DFT code.", "The remaining notes are on the crystal's structure and ground state.", "In its magnetic order, a distortion strains the crystal by up to 0.3% and shifts atoms by up to 0.02 Å, which is averaged out in the structure that is given."]}, "run_times": {"this_property": ["r²SCAN single point (17 atoms, 192 k-points, spin-polarised): 97 s on 8 vCPUs (Intel Xeon).", "NumPy and SciPy, dipolar sum over the spin density: 9 s on 8 vCPUs (Intel Xeon).", "r²SCAN single point with force-theorem magnetic anisotropy, continued from the converged state, 2 runs (17 atoms, 192 k-points, spin-polarised): 4.0 min and 16 min (1,536-point k-mesh for the non-self-consistent bands) on 8 vCPUs (Intel Xeon).", "Together these used 2.9 vCPU-hours."]}}